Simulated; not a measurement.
{"formula": "Ba3SrRu2O9", "space_group": "C2/c", "property": "orbital make-up of the electronic states", "method": {"name": "r²SCAN, with Löwdin's projections of the states", "program": "our DFT code", "known_error": "In our tests on 61 crystals, our DFT code and VASP agreed within 0.05 eV on a centre and 1 point on a share nine times in ten, but another choice of orbitals often changes a share by 10 to 60% of itself, and typically moves a centre by 0.1 eV, or by 0.3 for an early metal's d and 0.7 for a metal's p."}, "notes": ["Our DFT code projects the states on free atoms' orbitals, made orthogonal by Löwdin's method, and our own script averages over energy, so counts and shares are approximate.", "A shell's centre is the mean energy of the middle 80% of its filled states, over all its element's atoms, and its marks are the means around their 10% and 90% points. Its count includes its share of the bonds, so a formally empty shell has one too.", "What a shell has below the lowest energy that is counted, as in the 2s bands of N, O and F, is left out, so its count can be short.", "Energies are from the valence-band top, and states are counted down to −12 eV, or −17 for Ba 5p. A shell may have gaps between its marks, so its centre is a mean and needn't be a level. Weight in a distant band can pull a mark far out, and the centre too.", "The shares of the highest filled and the lowest empty state are means over any states that are degenerate with them. Those within 0.3 eV can differ, since a flatter band nearby can outweigh that state.", "The rest of the states lies in shells that aren't named, such as most elements' outer s, or in no orbital, as between the atoms. Most metals' empty p shells aren't projected on, so their neighbours' counts and shares take in part of that weight.", "The empty d shells of Ba and Sr are projected on for the shares, and not for the counts.", "The d shells of Ba and Sr are wide enough to take in part of the neighbours' states, so their weight in the filled states can be too high.", "These states are calculated without spin–orbit coupling, which would split Ba 5p.", "The remaining notes are on the crystal's structure and ground state.", "r²SCAN can choose the wrong magnetic order, or give one to a crystal that really has none."], "caution": "The crystal's structure or ground state is in some doubt; see the notes after the results.", "values": {"filled_shells": {"Ba 5p": {"electrons_per_atom": 5.9, "centre_eV": -11.56, "lower_mark_eV": -11.8, "upper_mark_eV": -10.8}, "Ru 4d": {"electrons_per_atom": 5.6, "centre_eV": -4.12, "lower_mark_eV": -5.7, "upper_mark_eV": -0.2}, "O 2p": {"electrons_per_atom": 5.1, "centre_eV": -2.6, "lower_mark_eV": -5.2, "upper_mark_eV": -0.8}}, "shares_within_0.3_eV_of_the_valence_band_top_percent": {"O 2p": 52, "Ru 4d": 40, "Ba 5d": 3, "Sr 4d": 1, "the rest": 3}, "shares_within_0.3_eV_of_the_conduction_band_bottom_percent": {"Ru 4d": 61, "O 2p": 30, "Ba 5d": 4, "Sr 4d": 2, "the rest": 3}, "shares_of_the_highest_filled_state_percent": {"O 2p": 56, "Ru 4d": 40, "Ba 5d": 3, "the rest": 2}, "shares_of_the_lowest_empty_state_percent": {"Ru 4d": 64, "O 2p": 24, "Ba 5d": 6, "Sr 4d": 3, "the rest": 3}}, "structure": {"cell": {"a": 6, "b": 10.322, "c": 15.071, "beta": 92.1}, "sites": [["Ba", "4e", 0, 0.0072, 0.25], ["Ba", "8f", 0.01, 0.3345, 0.6025], ["Sr", "4a", 0, 0, 0], ["Ru", "8f", 0.0225, 0.3334, 0.1607], ["O", "4e", 0, 0.485, 0.25], ["O", "8f", 0.0492, 0.1759, 0.0995], ["O", "8f", 0.1784, 0.4058, 0.4241], ["O", "8f", 0.2219, 0.2613, 0.2638], ["O", "8f", 0.2249, 0.0935, 0.8908]], "relaxed_in": "r²SCAN", "starting_structure": "a calculated one from the Materials Project"}, "ground_state": {"method": "r²SCAN", "program": "our DFT code", "energy_above_hull_meV_per_atom": 0, "magnetic_order": "antiferromagnetic"}, "notes_on_the_results": {"notes": ["The highest energy at which Ba 5p holds most of the states is −11.08 eV, and the next band begins 5.20 eV above that.", "The remaining notes are on the crystal's structure and ground state.", "Without a U, the gap in r²SCAN of a compound with moments on an open d shell can be several times too narrow.", "The ground state leaves out spin–orbit coupling, which is strong on Ru, and can change or remove the moments, and with them the order and any gap."]}, "run_times": {"this_property": ["Our DFT code, r²SCAN single point with density of states, 2 runs (30 atoms, 75 k-points, 484-point k-mesh for the density of states, spin-polarised): 5.6 to 6.1 min each on 16 vCPUs (AMD EPYC).", "Of these, the runs added for the analysis of the shells (methods run: r²SCAN) used 97 vCPU-minutes.", "Of these, the runs added for the analysis of the band edges (methods run: r²SCAN) used 90 vCPU-minutes.", "A calculation may also rest on runs that weren't added for it."]}}